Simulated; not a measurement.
{"material": "amorphous SiO₂/largely crystalline HfO₂ with an oxide layer of 75% W and 25% Na", "family": "dipole layers between amorphous silica and largely crystalline hafnia", "design": {"dopant": "W", "codopant": "Na", "share": 25}, "added_cations_1e14_per_cm2": {"Na": 1.81, "W": 5.44}, "method": "Learned potentials made this structure. NEP89 quenched the two films, and PET-MAD relaxed them, and then, with every mass set to 25 u, melted the middle of the stack at 5000 K, held it at 3200 K for 4.5 ps, cooled it to 1400 K in 9 ps and then to 100 K, and relaxed it. r²SCAN at 500 eV (PAW, Γ point, dipole correction) then relaxed it for up to 12 steps, towards 0.12 eV/Å. Atoms tagged 0 stayed where the potentials put them, and those tagged 2 moved as one body. The undoped stacks' and crystalline oxides' values were calculated beforehand in the DFT code, with the same PAW files. A threshold shift is the vacuum step of a blank, which is the same stack with a layer of HfO₂, less this stack's.", "check_against_measurements": "This method missed its check: for six elements, differences between mean shifts were 0.32 V off, where 0.25 was allowed and predicting no change gives 0.44. That supports a large change's direction, and not its size. The other quantities are unchecked. No measured shift was compared for Na. No measured shift was compared for W.", "limits": "There is no silicon channel, gate metal or fixed charge, and the layer was put at the interface by hand. The potentials have no explicit long-range electrostatics. PET-MAD's energies favour large dipoles more than r²SCAN's do, so it probably exaggerates differences between layers. The slab's free faces can set its gap. The melt's height is fixed by an assumed volume for each oxide, which the added thickness mostly repeats.", "note": "This is one small glass. Its step scatters from glass to glass by 0.6 to 1.2 V, depending on the layer, so only the mean of many is a prediction. A state's shares are as the DFT code divides it among the atoms, and another division would give other shares.", "zero_of_the_shifts": "The blank only adds HfO₂ to HfO₂, which should shift nothing, yet its vacuum step lies 0.26 ± 0.05 V from that of the stack with no layer, for an unknown cause. So the zero of these shifts is unsure by about that much, and those from the blank were mostly more negative than the measured ones.", "threshold_shift_of_all_cells_V": {"mean": -0.614, "standard_error": 0.08, "cells": 126, "mean_from_the_stack_with_no_layer": -0.355}, "r2SCAN": {"vacuum_step_hafnia_less_silica_eV": -0.627, "slab_gap_eV": 3.049, "highest_filled_state_shares": {"Si": 0.0, "O": 0.94, "Hf": 0.03, "Na": 0.0, "W": 0.02}, "lowest_empty_state_shares": {"Si": 0.0, "O": 0.42, "Hf": 0.03, "Na": 0.0, "W": 0.55}, "threshold_shift_V": -0.64, "largest_force_left_eV_per_angstrom": 0.115, "dopants": {"Na": {"effective_coordination_number": 4.52, "oxygen_bond_angstrom": 2.462, "share_of_its_oxygens_on_Si": 0.2, "share_of_its_oxygens_on_Hf": 0.4}, "W": {"effective_coordination_number": 4.5, "oxygen_bond_angstrom": 1.828, "share_of_its_oxygens_on_Si": 0.12, "share_of_its_oxygens_on_Hf": 0.58}}, "Si_O_Si_bridges": 46, "oxygens_on_one_Si": 4, "O_O_bonds": 0}, "structure_from_the_learned_potentials": {"cell_angstrom": [10.5, 10.5, 30.0], "elements": "Si O Si O O O O O O Si O O Si O O O Si O O O Si O O O Si O O O O O Si O Si Si Si Si Si Si O O O O O Si Si O O O Si O O Si O Si Si O O Si O Si O O O O Si O O O O O Si O O O O Hf O O O O Hf O O Hf O Hf Hf O O O O O Hf O Hf O Hf O Hf Hf Hf O Hf O Hf O Hf O Hf O O Hf O O Hf O Hf O O O O O O Hf Hf Hf Hf O O O O Hf O O O O O O O O O Hf O O O O O O Na W O W O O W W O O O O O W O O O O Na O O O W", "tags": "110101100111101110000000111110101111000111001001001010011001101110010001122221121222121211112112111212122211222112112211121112211222222211112212111111111111111111111111111", "positions_angstrom": [[8.889, 4.357, 12.675], [7.546, 4.365, 11.765], [9.562, 9.841, 6.512], [10.333, 7.796, 11.748], [8.583, 8.67, 5.903], [9.135, 5.922, 12.983], [1.756, 1.856, 12.071], [3.155, 3.699, 8.067], [9.185, 4.072, 5.807], [3.364, 5.54, 11.488], [2.565, 0.294, 10.054], [0.319, 10.331, 11.281], [7.874, 8.246, 9.666], [2.905, 9.26, 7.799], [4.183, 8.757, 9.931], [5.806, 2.61, 12.394], [2.769, 9.322, 9.378], [1.441, 1.63, 7.502], [7.373, 2.01, 5.986], [2.531, 6.176, 7.517], [7.741, 3.559, 6.438], [5.068, 5.57, 7.796], [2.299, 7.861, 5.576], [6.284, 1.317, 8.258], [1.844, 0.335, 11.528], [1.232, 3.066, 9.818], [9.338, 8.942, 9.594], [4.858, 5.027, 11.959], [5.2, 0.484, 11.117], [8.574, 0.166, 7.528], [5.286, 9.377, 10.926], [7.752, 3.458, 8.093], [3.458, 8.365, 12.88], [6.852, 2.573, 9.151], [5.994, 3.976, 11.5], [6.493, 1.288, 11.683], [7.122, 0.737, 7.001], [2.515, 6.272, 5.899], [0.587, 4.054, 7.522], [2.585, 9.699, 12.452], [3.138, 0.103, 15.768], [3.424, 5.662, 9.887], [2.121, 0.061, 5.598], [1.067, 1.28, 5.933], [8.853, 7.288, 12.164], [4.037, 5.784, 5.422], [10.129, 0.573, 5.599], [1.48, 8.442, 9.83], [3.575, 5.255, 8.351], [0.416, 9.106, 7.023], [5.816, 3.607, 9.906], [7.108, 8.424, 6.602], [8.097, 8.419, 13.025], [5.492, 5.781, 6.236], [1.964, 9.177, 6.473], [6.769, 9.177, 10.369], [5.013, 8.693, 12.385], [1.657, 3.068, 8.239], [7.347, 8.009, 8.162], [1.197, 3.262, 11.435], [8.057, 7.012, 10.733], [6.373, 9.893, 6.443], [3.02, 6.969, 12.156], [2.219, 4.45, 11.875], [0.114, 8.878, 10.589], [0.985, 2.749, 5.224], [1.237, 5.369, 5.351], [7.479, 1.81, 10.473], [6.233, 7.219, 5.97], [6.572, 4.59, 5.91], [0.334, 4.105, 5.921], [7.292, 0.409, 12.751], [0.646, 8.437, 17.726], [2.455, 8.126, 22.955], [0.692, 3.192, 24.77], [4.204, 7.012, 23.242], [5.95, 5.606, 22.756], [2.441, 3.664, 19.237], [4.334, 4.078, 20.769], [7.708, 0.385, 24.707], [6.007, 0.142, 20.6], [4.2, 3.196, 24.769], [0.699, 0.383, 24.713], [4.198, 1.761, 23.244], [0.938, 2.456, 17.417], [0.704, 7.009, 23.249], [9.441, 5.359, 20.656], [7.696, 3.195, 24.766], [7.713, 6.769, 21.113], [5.995, 1.559, 19.153], [0.688, 1.47, 21.095], [9.48, 6.927, 19.232], [9.446, 4.345, 24.343], [7.632, 4.218, 20.772], [5.925, 5.351, 20.614], [2.442, 0.349, 22.759], [9.44, 0.294, 20.702], [1.552, 6.145, 18.861], [7.715, 2.792, 19.282], [2.446, 4.344, 24.344], [2.472, 10.356, 20.694], [5.948, 2.877, 22.948], [4.459, 8.02, 19.234], [4.197, 5.636, 24.71], [0.694, 1.759, 23.241], [4.21, 8.444, 24.77], [7.733, 8.061, 19.378], [0.643, 6.834, 21.14], [5.949, 4.346, 24.338], [7.704, 8.445, 24.768], [5.955, 8.129, 22.947], [4.483, 9.064, 15.847], [0.715, 4.299, 20.897], [9.447, 5.605, 22.763], [2.587, 5.212, 20.536], [8.076, 2.857, 17.048], [9.457, 9.597, 24.339], [9.458, 8.127, 22.955], [6.092, 9.25, 19.03], [4.19, 1.408, 21.095], [8.498, 10.122, 15.314], [0.709, 8.442, 24.776], [6.006, 4.126, 18.686], [4.094, 2.489, 19.323], [0.611, 2.762, 19.387], [7.699, 1.761, 23.238], [5.957, 9.594, 24.339], [7.692, 1.559, 21.092], [4.337, 9.458, 20.776], [5.952, 0.352, 22.756], [7.695, 5.637, 24.716], [7.704, 7.012, 23.243], [4.201, 0.385, 24.712], [2.445, 2.873, 22.958], [9.453, 0.352, 22.752], [2.44, 5.601, 22.76], [8.666, 9.039, 17.786], [6.372, 8.247, 14.936], [4.234, 6.678, 21.051], [5.736, 0.112, 14.882], [0.698, 5.634, 24.72], [2.456, 9.594, 24.344], [6.25, 6.709, 19.054], [9.446, 2.879, 22.95], [7.198, 5.377, 16.463], [9.466, 3.997, 19.116], [8.508, 3.707, 14.153], [10.186, 3.631, 11.999], [1.204, 6.405, 16.216], [0.799, 7.68, 19.382], [3.419, 8.139, 14.458], [9.93, 9.336, 16.459], [3.73, 8.866, 17.643], [5.155, 7.118, 16.648], [2.249, 1.603, 16.42], [8.457, 4.208, 15.977], [2.24, 2.553, 14.986], [2.455, 8.401, 19.827], [0.559, 0.198, 16.286], [3.74, 2.236, 17.253], [7.865, 9.506, 20.756], [7.168, 9.642, 14.213], [0.371, 9.431, 20.333], [2.505, 1.049, 19.179], [9.976, 4.923, 16.346], [3.958, 5.863, 18.613], [4.61, 2.325, 14.632], [9.355, 1.462, 19.116], [10.24, 8.056, 15.335], [4.575, 4.489, 16.128], [5.272, 5.487, 17.346]]}, "structure_after_r2SCAN": {"cell_angstrom": [10.5, 10.5, 30.0], "elements": "Si O Si O O O O O O Si O O Si O O O Si O O O Si O O O Si O O O O O Si O Si Si Si Si Si Si O O O O O Si Si O O O Si O O Si O Si Si O O Si O Si O O O O Si O O O O O Si O O O O Hf O O O O Hf O O Hf O Hf Hf O O O O O Hf O Hf O Hf O Hf Hf Hf O Hf O Hf O Hf O Hf O O Hf O O Hf O Hf O O O O O O Hf Hf Hf Hf O O O O Hf O O O O O O O O O Hf O O O O O O Na W O W O O W W O O O O O W O O O O Na O O O W", "tags": "110101100111101110000000111110101111000111001001001010011001101110010001122221121222121211112112111212122211222112112211121112211222222211112212111111111111111111111111111", "positions_angstrom": [[8.958, 4.3, 12.605], [7.614, 4.322, 11.702], [9.562, 9.841, 6.512], [10.527, 7.441, 11.517], [8.583, 8.67, 5.903], [9.15, 5.86, 12.97], [1.713, 1.733, 12.066], [3.155, 3.699, 8.067], [9.185, 4.072, 5.807], [3.417, 5.46, 11.495], [2.652, 0.206, 10.125], [0.422, 10.08, 11.32], [7.97, 8.194, 9.641], [2.905, 9.26, 7.799], [4.358, 8.765, 9.822], [5.952, 2.552, 12.398], [2.892, 9.281, 9.378], [1.441, 1.63, 7.502], [7.373, 2.01, 5.986], [2.531, 6.176, 7.517], [7.741, 3.559, 6.438], [5.068, 5.57, 7.796], [2.299, 7.861, 5.576], [6.284, 1.317, 8.258], [1.902, 0.195, 11.587], [1.274, 3.005, 9.81], [9.471, 8.81, 9.531], [4.918, 4.969, 11.954], [5.344, 0.427, 11.157], [8.574, 0.166, 7.528], [5.422, 9.33, 10.893], [7.752, 3.458, 8.093], [3.594, 8.254, 12.888], [6.878, 2.554, 9.148], [6.055, 3.924, 11.503], [6.646, 1.248, 11.667], [7.122, 0.737, 7.001], [2.515, 6.272, 5.899], [0.587, 4.054, 7.522], [2.695, 9.598, 12.526], [3.732, -0.092, 15.61], [3.451, 5.632, 9.894], [2.121, 0.061, 5.598], [1.067, 1.28, 5.933], [9.021, 7.171, 12.039], [4.037, 5.784, 5.422], [10.129, 0.573, 5.599], [1.655, 8.326, 9.789], [3.575, 5.255, 8.351], [0.416, 9.106, 7.023], [5.824, 3.542, 9.918], [7.108, 8.424, 6.602], [8.531, 8.5, 12.792], [5.492, 5.781, 6.236], [1.964, 9.177, 6.473], [6.929, 9.169, 10.384], [5.101, 8.582, 12.295], [1.657, 3.068, 8.239], [7.347, 8.009, 8.162], [1.26, 3.169, 11.425], [8.115, 6.926, 10.669], [6.373, 9.893, 6.443], [3.07, 6.881, 12.173], [2.308, 4.333, 11.87], [0.261, 8.678, 10.519], [0.985, 2.749, 5.224], [1.237, 5.369, 5.351], [7.576, 1.787, 10.424], [6.233, 7.219, 5.97], [6.572, 4.59, 5.91], [0.334, 4.105, 5.921], [7.536, 0.434, 12.722], [1.318, 8.202, 17.459], [3.168, 7.862, 22.718], [1.405, 2.929, 24.534], [4.917, 6.748, 23.005], [6.662, 5.342, 22.519], [3.133, 3.425, 19.042], [5.03, 3.841, 20.549], [8.421, 0.122, 24.47], [6.701, -0.1, 20.364], [4.913, 2.933, 24.532], [1.411, 0.12, 24.476], [4.91, 1.498, 23.007], [1.601, 2.29, 17.203], [1.417, 6.746, 23.012], [10.142, 5.136, 20.423], [8.408, 2.932, 24.529], [8.424, 6.519, 20.879], [6.693, 1.324, 18.919], [1.415, 1.206, 20.849], [10.182, 6.707, 19.002], [10.159, 4.081, 24.107], [8.341, 3.964, 20.559], [6.636, 5.087, 20.409], [3.155, 0.085, 22.522], [10.143, 0.05, 20.469], [2.254, 5.916, 18.618], [8.413, 2.551, 19.066], [3.159, 4.08, 24.107], [3.166, 10.144, 20.439], [6.66, 2.613, 22.712], [5.14, 7.78, 19.046], [4.909, 5.372, 24.473], [1.407, 1.495, 23.005], [4.923, 8.181, 24.533], [8.424, 7.819, 19.156], [1.35, 6.583, 20.895], [6.662, 4.082, 24.101], [8.416, 8.181, 24.531], [6.667, 7.865, 22.71], [5.03, 8.865, 15.7], [1.4, 4.053, 20.675], [10.16, 5.341, 22.526], [3.274, 4.974, 20.317], [8.722, 2.639, 16.863], [10.17, 9.334, 24.102], [10.17, 7.863, 22.718], [6.775, 8.998, 18.818], [4.877, 1.17, 20.844], [9.099, 9.958, 15.157], [1.421, 8.178, 24.539], [6.688, 3.9, 18.492], [4.802, 2.276, 19.08], [1.291, 2.549, 19.171], [8.412, 1.497, 23.001], [6.67, 9.33, 24.102], [8.393, 1.306, 20.854], [5.031, 9.228, 20.557], [6.664, 0.089, 22.519], [8.408, 5.374, 24.479], [8.416, 6.748, 23.006], [4.913, 0.122, 24.475], [3.158, 2.609, 22.722], [10.165, 0.088, 22.515], [3.153, 5.337, 22.523], [9.336, 8.83, 17.584], [6.818, 8.149, 14.603], [4.932, 6.428, 20.81], [6.334, 0.014, 15.028], [1.411, 5.37, 24.484], [3.168, 9.331, 24.107], [6.938, 6.456, 18.857], [10.159, 2.616, 22.713], [8.035, 5.327, 16.512], [10.155, 3.797, 18.869], [8.661, 3.579, 14.059], [10.254, 3.605, 11.921], [1.893, 6.263, 15.898], [1.497, 7.454, 19.125], [3.746, 7.951, 14.452], [10.569, 9.136, 16.232], [4.353, 8.647, 17.486], [5.892, 6.96, 16.486], [2.902, 1.44, 16.216], [9.067, 4.036, 15.838], [2.905, 2.354, 14.76], [3.14, 8.16, 19.639], [1.175, 0.014, 16.067], [4.409, 2.107, 17.007], [8.569, 9.265, 20.518], [7.663, 9.621, 14.122], [1.038, 9.185, 20.052], [3.231, 0.803, 18.896], [10.692, 4.595, 15.912], [4.643, 5.62, 18.345], [5.423, 2.27, 14.789], [10.063, 1.244, 18.898], [10.847, 7.891, 15.064], [5.504, 4.306, 15.862], [6.028, 5.318, 17.163]]}, "run_times": ["melt and quench of 2 cells with the learned potential PET-MAD, 64 runs (171 atoms): 2,325 to 6,696 s each on 4 vCPUs (AMD EPYC, Intel Xeon).", "r²SCAN relaxation, 127 runs (171 atoms): 141 to 1,203 s each on 16 vCPUs (AMD EPYC, Intel Xeon).", "HSE06 single point, 4 runs (171 atoms): 728 to 1,085 s each on 16 vCPUs (AMD EPYC, Intel Xeon)."]}